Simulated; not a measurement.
{"formula": "Y12InGa6", "space_group": "Im-3", "property": "relaxed structure and formation energy", "method": {"name": "r²SCAN", "program": "dft", "known_error": "On alloys and other crystals with few anions or none in our tests, it missed measured formation enthalpies by 0.05 eV per atom and volumes by 1.5% on average. Its competing phases and elements may have used any of our builds. Put on one zero, their energies agreed within 0.13 meV per atom in nine of ten, but about one magnetic run in fifty ended in another state."}, "notes": ["A learned potential took the relaxation's first steps, and DFT finished it. No distortion of lower symmetry was looked for, except any that an order of spins or orbitals brings, so the crystal may be unstable against one.", "The hull is built from a list of measured and predicted phases of these elements, in the same method. Most of those were relaxed by a learned potential and then loosely by DFT, which in a few left the potential's cell as it was.", "In our tests the cohesive energies of 22 transition metals missed by 0.4 eV per atom on average, and a compound carries its elements' errors in proportion.", "The states at the Fermi level are averaged over about 0.1 eV.", "The formation energy is relative to hcp Y (ferromagnetic in r²SCAN, unlike the real metal; the moments lower that metal by about 40 meV per Y atom), tetragonal In and α-Ga.", "Our list of phases has no other structure of this formula, so none was compared."], "structure": {"cell": {"a": 10.112}, "sites": [["Y", "24g", 0, 0.1896, 0.2966], ["In", "2a", 0, 0, 0], ["Ga", "12e", 0.1207, 0, 0.5]], "relaxed_in": "r²SCAN", "before_relaxation": {"source": "a calculated one from the Alexandria database", "space_group": "Im-3", "cell": {"a": 10.111}, "sites": [["Y", "24g", 0, 0.1889, 0.2941], ["In", "2a", 0, 0, 0], ["Ga", "12e", 0.1222, 0, 0.5]]}}, "values": {"formation_energy_eV_per_atom": -0.501, "energy_above_hull_meV_per_atom": 107, "cohesive_energy_eV_per_atom": 4.13, "band_gap_eV": 0.0, "states_at_fermi_level_per_eV_per_atom": 0.67, "unenhanced_sommerfeld_coefficient_mJ_per_K2_per_mol_of_atoms": 1.57, "density_g_per_cm3": 5.14, "volume_Å3_per_atom": 27.21, "magnetic_order": "none", "dimensions_of_bonding": 3, "is_polar": false, "nearest_neighbours_Å": {"Ga–Ga": 2.44, "Y–Ga": 2.81, "Y–In": 3.56}, "neighbours": {"Y": "4 Ga (1 at 2.81, 2 at 3.07 and 1 at 3.61 Å) and 1 In at 3.56 Å", "In": "12 Y at 3.56 Å [icosahedron]", "Ga": "1 Ga at 2.44 Å and 8 Y (2 at 2.81, 4 at 3.07 and 2 at 3.61 Å)"}, "shortest_distances_of_other_pairs_Å": {"Y–Y": 3.72}, "lowest_mixture_of_other_formulas": [{"formula": "Y12InGa7", "space_group": "I4/mcm", "share_of_atoms": 0.842, "formation_energy_eV_per_atom": -0.661, "structure_is_by_analogy": true}, {"formula": "Y5InGa2", "space_group": "I4/mcm", "share_of_atoms": 0.084, "formation_energy_eV_per_atom": -0.613, "structure_is_from": "Alexandria"}, {"formula": "Y", "share_of_atoms": 0.074}], "energy_above_that_mixture_meV_per_atom": 107}, "notes_on_the_results": {"notes": ["No lower state came from starting with parallel or opposed spins. The first, coarse run had moments, which died in the relaxation."]}, "run_times": {"relaxation_and_ground_state": ["The learned potential PET-MAD, first guess at the structure, which DFT may not use (19 atoms): 9 s on 4 vCPUs (AMD EPYC).", "r²SCAN single point, 5 runs (19 atoms): from 17 s (4×4×4 k-mesh, light settings) to 46 s (4×4×4 k-mesh, spin-polarised, light settings) on 4 vCPUs, summing to 2.9 min.", "r²SCAN single point, 6 runs: from 15 s (19 atoms, 6×6×6 k-mesh) to 49 s (38 atoms, 32 k-points, spin-polarised, light settings) on 16 vCPUs (Intel Xeon), summing to 3.4 min.", "r²SCAN relaxation (19 atoms, 5×5×5 k-mesh, spin-polarised, 5 steps): 62 s on 16 vCPUs (Intel Xeon).", "r²SCAN single point with band energies (19 atoms, 5×5×5 k-mesh, bands at 35 k-points): 18 s on 16 vCPUs (Intel Xeon).", "Together these used 88 vCPU-minutes."]}}